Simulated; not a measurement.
{"formula": "CrBr3", "space_group": "R-3", "property": "the optical frequencies, with the atoms that move in each", "method": {"name": "lattice dynamics at Γ, starting from the crystal as relaxed in r²SCANh", "program": "our DFT code", "run_in": "r²SCANh", "as_run": ["Our DFT code calculated the vibrations at Γ from displacements in r²SCANh, for the relaxed crystal, in its magnetic order. The force constants come from a coarser k-mesh than usual, on which soft polar vibrations come out too soft."], "in_general": "The harmonic frequencies at the zone centre of the primitive cell are calculated in the ground state's own method and magnetic order, for a metal or an insulator. They leave out the longitudinal shift, anharmonicity and the rest of the zone, so they can't show that a crystal is stable. Against 15 or more crystals' measurements, r²SCAN's and HSE06's highest frequency was typically 2 or 3% off, more if soft. Our DFT code gives the force constants, or VASP the forces on displaced atoms, from which our own scripts take them. The scripts impose the crystal's symmetry and the acoustic sum rule, and find the modes.", "caveats": ["It is sometimes given in P3, a subgroup of this structure's R-3."]}, "notes": ["Our DFT code calculated the vibrations at Γ from displacements in r²SCANh, for the relaxed crystal, in its magnetic order. The force constants come from a coarser k-mesh than usual, on which soft polar vibrations come out too soft."], "structure": {"cell": {"a": 6.381, "c": 19.215}, "sites": [["Cr", "6c", 0, 0, 0.1666], ["Br", "18f", -0.0222, 0.3116, 0.0921]], "relaxed_in": "r²SCANh", "starting_structure": "a measured one from the Crystallography Open Database"}, "values": {"lowest_optical_vibration_at_Γ_in_cm⁻¹": 71, "highest_vibration_at_Γ_without_the_longitudinal_shift_in_cm⁻¹": 309}, "notes_on_the_results": {"notes": ["Optical vibrations at Γ in cm⁻¹, each with the element that has the largest share of its kinetic energy: 71 (×2, 100% Br), 80 (97% Br), 102 (100% Br), 109 (×2, 96% Br), 121 (78% Br), 142 (×2, 91% Br), 150 (×2, 95% Br), 156 (×2, 100% Br), 180 (100% Br), 182 (100% Br), 234 (78% Cr), 253 (×2, 78% Cr), 275 (×2, 86% Cr), 309 (80% Cr). In a polar crystal these are the transverse frequencies.", "Each element's frequency in cm⁻¹, if one of its atoms moved in every primitive cell, all in step, with the other atoms held, as a root mean square over sites and directions: Cr 244 and Br 137. The root mean square of all the frequencies at Γ, with the three acoustic ones as zero, is 170 cm⁻¹."]}, "run_times": {"this_calculation": ["Our DFT code, r²SCANh finite-difference Γ-point phonons with their ground state (8 atoms, 16 k-points, spin-polarised): 10 min on 16 vCPUs (AMD EPYC)."]}}